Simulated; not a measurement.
{"formula": "C16H20N2", "space_group": "P2_1/c", "property": "refractive index and optical absorption", "method": {"name": "r²SCAN+rVV10 by independent particles, moved to HSE06's gap, without excitons, local fields, phonons or spin–orbit coupling", "program": "dft", "known_error": "In our tests on three crystals of molecules or rare-gas atoms the refractive index was 6 to 9% too high, partly because their relaxed cells are denser than the measured ones."}, "notes": ["Local fields, which are strong in a molecule or a molecular ion, would lower the index most along its bonds, and can halve the birefringence.", "The onsets rest on HSE06's gap, which is too narrow in such crystals, and leave out excitons, which lower a real edge and so take back much of that error, or reverse it. In our two tests, that gap lay 0.3 and 0.4 eV above the measured edge of absorption.", "Coordinates of k are in the reciprocal axes of the conventional cell.", "The remaining notes are on the crystal's structure and ground state.", "In a crystal of molecules, the gap in r²SCAN+rVV10 was typically 35 to 45% narrower than by G₀W₀ in our tests."], "structure": {"cell": {"a": 6.262, "b": 9.928, "c": 10.252, "beta": 91.95}, "sites": [["C", "4e", 0.0376, 0.1864, 0.2878], ["C", "4e", 0.0444, 0.1947, 0.1524], ["C", "4e", 0.1073, 0.6236, 0.422], ["C", "4e", 0.1146, 0.6087, 0.152], ["C", "4e", 0.2614, 0.5458, 0.3639], ["C", "4e", 0.2686, 0.5356, 0.2268], ["C", "4e", 0.4109, 0.6036, 0.7489], ["C", "4e", 0.4331, 0.0559, 0.5305], ["H", "4e", 0.1053, 0.6274, 0.5275], ["H", "4e", 0.1518, 0.2432, 0.3479], ["H", "4e", 0.1162, 0.6076, 0.0464], ["H", "4e", 0.1645, 0.2557, 0.1071], ["H", "4e", 0.2732, 0.0557, 0.4847], ["H", "4e", 0.3207, 0.5276, 0.6924], ["H", "4e", 0.3005, 0.6556, 0.8112], ["H", "4e", 0.3744, 0.0096, 0.9253], ["H", "4e", 0.4738, 0.678, 0.681], ["H", "4e", 0.5044, 0.1538, 0.509], ["N", "4e", 0.4204, 0.0432, 0.6705]], "relaxed_in": "r²SCAN+rVV10", "starting_structure": "a measured one from the Crystallography Open Database"}, "values": {"refractive_index_at_long_wavelengths": 1.78, "electronic_permittivity": 3.18, "refractive_index_at_589_nm": 1.84, "refractive_index_at_589_nm_by_polarisation": {"along b": 1.74, "at 30° from a": 1.82, "at 28° from c": 1.95}, "birefringence_at_long_wavelengths": 0.179, "birefringence_at_589_nm": 0.21, "abbe_number": 18, "onset_of_direct_absorption_at_1_per_μm_eV": 3.78, "onset_above_band_gap_eV": 0.01, "onset_of_direct_absorption_at_10_per_μm_eV": 4.02, "direct_absorption_at_589_nm_per_μm": 0, "efficiency_of_an_ideal_solar_cell_0.5_μm_thick_by_direct_absorption_percent": 0.3}, "ground_state": {"method": "r²SCAN+rVV10", "program": "dft", "energy_above_hull_meV_per_atom": 145, "magnetic_order": "none"}, "notes_on_the_results": {"notes": ["Every transition is moved up by 0.76 eV, which makes the least direct gap 3.77 eV, as in HSE06. That is also its band gap.", "The transition across r²SCAN+rVV10's least direct gap, at the zone-boundary point k = (0.5, 0, 0), is weak: its Kane energy 2|p|²/m is 0.42 eV, as a mean over polarisations. The first transition at that point whose mean Kane energy is 1 eV or more lies 0.89 eV higher.", "Some polarisation reaches 1 per μm at 3.77 eV, and at 3.93 eV all of them do, a spread of 0.16 eV. The first polarisation lies at 32° from a and the last along b, 90° apart.", "Up to 11 eV, the mean ε₂, smoothed by 0.1 eV, has peaks of 5.2 at 4.7 eV and 2.8 at 6.5 eV.", "The remaining notes are on the crystal's structure and ground state.", "Its volume ends 7% smaller than in the measured structure from which it began. The calculation leaves out thermal and zero-point expansion."]}, "run_times": {"this_property": ["HSE06 single point with band energies (76 atoms, 12 k-points, bands at 6 k-points): 25 s on 16 vCPUs (AMD EPYC).", "r²SCAN+rVV10 single point with independent-particle optics (76 atoms, 24 k-points, 12-point k-mesh for the optics, 260 bands, k·p interpolation between the k-points): 33 s on 16 vCPUs (AMD EPYC).", "r²SCAN+rVV10 single point with independent-particle optics (76 atoms, 24 k-points, 1 k-point for the optics, 102 empty bands): 27 s on 16 vCPUs (AMD EPYC).", "Together these used 23 vCPU-minutes."]}}